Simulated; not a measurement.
{"formula": "Np2O2Cl5", "space_group": "C2/m", "property": "Bader charges", "method": {"name": "r²SCAN+U (U = 1 eV on Np), with Bader's analysis of the density", "program": "our DFT code", "known_error": "In our tests on over 100 crystals, our DFT code's and VASP's mean charges of an element differed by 0.01 e in the median, and by about 0.3 e at most, in perchlorates, where our DFT code's match a calculation with all the electrons."}, "notes": ["A Bader charge is not an oxidation state: in a salt it's usually smaller, and in an alloy it also counts how the atoms share the space.", "Our own script averages the atoms' charges, and gives any maximum of the density on a bond between two like atoms of a non-metal or metalloid to those atoms.", "Electrons between the atoms, as in an electride, count as an atom's unless the density has a maximum there.", "The values leave out spin–orbit coupling.", "The remaining notes are on the crystal's structure and ground state.", "The ground state's moments on neptunium are the spins alone, without the orbital moments that spin–orbit coupling brings. The real moments on neptunium, and their order, may be quite different, or they may vanish.", "An order of f orbitals can distort a crystal far more here than it really does.", "r²SCAN+U can choose the wrong magnetic order, or give one to a crystal that really has none."], "caution": "The crystal's structure or ground state is in some doubt; see the notes after the results.", "values": {"mean_charges_e": {"Np": 2.57, "O": -1.03, "Cl": -0.61}, "mean_basin_volumes_Å3": {"Np": 16.9, "O": 16.4, "Cl": 30.7}}, "structure": {"cell": {"a": 13.839, "b": 8.465, "c": 4.086, "beta": 93.12}, "sites": [["Np", "4i", 0.1997, 0, 0.0156], ["O", "4i", 0.2004, 0, 0.5131], ["Cl", "2a", 0, 0, 0], ["Cl", "8j", 0.14, 0.3097, 0.9557]], "relaxed_in": "r²SCAN+U (U = 1 eV on Np)", "starting_structure": "a calculated one, made by putting other elements into a structure from the Materials Project or the Crystallography Open Database and relaxing it with the learned potential PET-OMat"}, "ground_state": {"method": "r²SCAN+U", "program": "our DFT code", "energy_above_hull_meV_per_atom": 17, "magnetic_order": "ferromagnetic", "kind_of_order_is_decided_in_this_method": false}, "notes_on_the_results": {"notes": ["The basins leave out 8% of the cell, where the density is under 0.001 electrons per bohr³.", "The remaining notes are on the crystal's structure and ground state.", "The crystal's relaxation began in space group Cmmm with 9 atoms in the primitive cell, and didn't keep that symmetry.", "The magnetic order is undecided, since the lowest states are too close to rank with confidence.", "The crystal comes out as a metal with its U, which suits insulators: a U favours moments, and an order of charges or orbitals that would open a gap can be missed."]}, "run_times": {"this_property": ["Our DFT code, r²SCAN+U single point with Bader charges (9 atoms, 360 k-points, spin-polarised): 1.8 min on 16 vCPUs (Intel Xeon)."]}}